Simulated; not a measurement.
{"formula": "CoPd3Ge4", "space_group": "Pm", "property": "magnetic ground state among collinear orders", "method": {"name": "r²SCAN", "program": "dft", "known_error": "On metals of V to Ni other than oxides and halides in our tests, it told rightly whether a magnet has a net moment or is an antiferromagnet in 82 of 96, made strong magnets' net moments 14% too large on average, and gave moments to 13 of 22 that have no magnetic order. Its competing phases and elements may have used any of our builds. Put on one zero, their energies agreed within 0.13 meV per atom in nine of ten, but about one magnetic run in fifty ended in another state."}, "notes": ["The moments are spins alone, and a site's is that within a sphere whose radius is about 0.4 of its atom's shortest bond.", "r²SCAN puts the magnetic metals Cr, Fe and Co too low in energy beside many of their compounds, so one that has been made can seem unstable, most of all where that element is among its competing phases.", "Plain r²SCAN's moments in the antiferromagnetic metals that we tested were about right where the measured ones are large, but 1 to 2 μB too high where those are about 2 μB or less. Plain r²SCAN also gives moments, small or large, to many metals that have no magnetic order."], "caution": "Some of these results are doubtful; see the notes after them.", "values": {"magnetic_order": "antiferromagnetic", "kind_of_order_is_decided_in_this_method": true, "net_moment_μB_per_formula_unit": 0.0, "site_moments_μB": {"Co": [0.87, -0.87]}, "list_of_orders": [{"order": "the ground state's order (spins opposed in all of the Co–Co pairs at 3.51 Å, none at 5.62 Å and none at 6.22 Å)", "energy_meV_per_magnetic_atom": -27}, {"order": "spins opposed in all of the Co–Co pairs at 3.51 Å, none at 5.62 Å and all at 6.22 Å", "energy_meV_per_magnetic_atom": -21}, {"order": "spins opposed in all of the Co–Co pairs at 3.51 Å, all at 5.62 Å and none at 6.22 Å", "energy_meV_per_magnetic_atom": -8.9}, {"order": "spins opposed in half of the Co–Co pairs at 3.51 Å, none at 5.62 Å and none at 6.22 Å", "energy_meV_per_magnetic_atom": -7.2}, {"order": "parallel spins (0.7 μB on Co)", "energy_meV_per_magnetic_atom": 0}]}, "structure": {"cell": {"a": 5.633, "b": 3.511, "c": 6.212, "beta": 90.09}, "sites": [["Pd", "1a", 0, 0, 0], ["Pd", "1a", 0.5039, 0, 0.1171], ["Pd", "1b", 0.5097, 0.5, 0.5056], ["Co", "1b", 0.0068, 0.5, 0.6125], ["Ge", "1a", 0.2956, 0, 0.7189], ["Ge", "1a", 0.8313, 0, 0.4022], ["Ge", "1b", 0.181, 0.5, 0.2446], ["Ge", "1b", 0.698, 0.5, 0.8786]], "relaxed_in": "r²SCAN", "starting_structure": "a guess, made by putting other elements into a known structure and scaling its cell"}, "ground_state": {"method": "r²SCAN", "program": "dft", "energy_above_hull_meV_per_atom": 18}, "notes_on_the_results": {"notes": ["By their coarse meshes of k-points, the list's energies can be several meV off.", "Spins are opposed in all of the Co–Co pairs at 3.51 Å. The spins form alternating (010) layers, 3.5 Å apart.", "This is the lowest state found from ten collinear starts. The list's distances and energies, per Co, are from rougher runs with fewer k-points, on the structure relaxed from parallel spins. With the two compared states relaxed and with the full k-points, this state lies 20 meV per Co below parallel spins. The list leaves out further states, from −3.3 up."]}}